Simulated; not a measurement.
{"title": "H₂O(g) + C₂H₅* → OH* + C₂H₆(g), at a surface Al atom on otherwise H-covered AlN(0001)", "sort": "exchange with a surface group", "process": "epitaxy on AlN from the vapour, or its doping, pretreatment or contamination", "equation": "H₂O(g) + C₂H₅* → OH* + C₂H₆(g)", "surface": "H-covered AlN(0001): the face that ends in Al. Three top atoms in four bear H, except at the reacting site. The site is two neighbouring top atoms (Al and Al), of which the first bears C₂H₅ and the second H. The step takes place at the first of those two atoms. In the equation, * marks a group on the surface.", "molecules": ["water"], "series": [{"series": "exchange with a surface group, as the reaction changes (crystal: AlN; face: (0001); cover of the other sites: H; other atom's group: H; at a surface Al atom, with one top atom in four uncovered)", "what_changes": "the reaction", "here": "H₂O(g) + C₂H₅* → OH* + C₂H₆(g)"}, {"series": "exchange with a surface group, as the crystal changes (reaction: H₂O(g) + C₂H₅* → OH* + C₂H₆(g); face: (0001); cover of the other sites: H; other atom's group: H)", "what_changes": "the crystal", "here": "AlN, at a surface Al atom, with one top atom in four uncovered"}], "method": {"slab": "The slab has 8 atomic layers, and was built at the bulk's r²SCAN+rVV10 lattice constants. Its lowest two layers are held, as is the underside's ending of H on three dangling bonds in four and BF₃ on the fourth. The top's reconstruction and cover were chosen, and weren't tested against others. For this record DFT relaxed all but the 45 held atoms of the slab's 132 (Al₄₈B₃C₂H₂₂N₄₈F₉), in a periodic cell of 10.75 by 10.75 Å at 120° (1.00 nm²) that is 27.5 Å high. Any DFT that went into making the slab beforehand, as for its lattice constants, was done in our DFT code, another plane-wave PAW code.", "dft": "Plane-wave PAW DFT in VASP 6.6.1, with a cutoff of 500 eV, a 2×2 mesh of k-points shifted from Γ by 0.5 and 0.5 of a step, Gaussian smearing of 0.02 eV and a dipole correction. Each gas is one molecule in a box, at the same cutoff. The PAW datasets are VASP's Al, B_GW, C_GW_new, F_GW_new, H_GW, N_GW_new and O_GW_new, whose projectors are applied in real space on slabs. Structures were converged on r²SCAN+rVV10's own forces, to 0.03 eV/Å unless a doubt says otherwise, by our optimiser, in which a learned potential only chooses the next point. Each energy is then a single point from a fresh start, with its total moment held at a whole number. Where a closed shell on a slab had orbitals that polarise easily, or a narrow gap, a start with opposed moments was tried too, and a triplet if that won, if the gap was narrow or, in r²SCAN+rVV10, if one atom had filled and empty levels close together. A molecule with a small gap was tried at other total moments. Other methods began from r²SCAN+rVV10's moments, and on a slab kept an open shell's total. The lowest state is given, and that search can miss a lower one. The values in HSE06-D3(BJ), rev-vdW-DF2 and RPBE are such single points on r²SCAN+rVV10's structures, and not those methods' own minima or saddles. RPBE has no dispersion term, so can put a state that dispersion binds, as it does a large adsorbed molecule, far too high. Short launches in RPBE start each run, seed its spins, and print the charges of r²SCAN+rVV10's orbitals, which they then hold still. Their energies and forces, of which VASP can warn, aren't used.", "search": "Paths were searched with the potential PET-MAD (PET-MAD-S 1.6, learned from r²SCAN without spin), with D3(BJ) added. From 2 choices of reacting atoms it relaxed 102 poses with the bonds half made, tried to climb from 8 of them to saddles, and drove the bonds from 10 other starts, and found 16 paths, repeats included. A first search, which drew the gas to the group's own site, gave a higher path. This one drew it to the bare atoms beside that site. 3 of the lowest paths were then tried in DFT. The record gives one that runs downhill from the gas if there is one, and otherwise the lowest, preferring those without side reactions. Each saddle has a negative curvature in DFT, and was followed down on both sides. A lower path, or another reaction altogether, may exist. Any barrier between the gas and the path's start wasn't searched for in DFT.", "zero_point_terms": "They are harmonic, from the vibrations of 17 atoms at and around the reacting bonds, with all the others held. Each is for r²SCAN+rVV10's own states, and needn't suit a method whose value is between others. DFT's are from central differences of 0.03 Å, which soften the turning of an X–H, so that a free H₂'s or HF's reads up to about 200i cm⁻¹. "}, "known_errors": ["This sort of step hasn't been checked against measurements. Where 17 of our saddles' energies from the gas were set against experiments, mostly for small molecules on silicon and metals, r²SCAN+rVV10 was off by 0.38 eV on average (70% of their mean size), and too low in 16. On the same structures the error was 0.30 eV (55%) in rev-vdW-DF2, 0.28 eV (51%) in RPBE. These checks, and any counts of repeated searches, are from calculations in our DFT code, another code. On our DFT code's structures for 81 cases, VASP's barriers and energies differed from that code's by a mean 0.016 eV in r²SCAN+rVV10 (1.4% of their mean size), by 0.009 eV or less in HSE06-D3(BJ) and RPBE (under 1%), and by 0.031 eV in rev-vdW-DF2 (3%). In the 38 quickest of 64 cases that were repeated whole, r²SCAN+rVV10's values differed by a median 0.013 eV (1%). But three of those searches ended with another path or site, and had values up to fourfold, or 1.5 eV, apart.", "In 94 random steps of this kind, a second search with two to four times the tries found a path more than 0.1 eV lower, or one with no barrier, in 6, where barriers averaged 1.0 eV. Six slower ones hadn't ended, and neither search can find a mechanism that wasn't among its routes.", "In our DFT code, a finer k-mesh moved barriers and reaction energies by under 0.01 eV on average (under 1%), and by 0.17 eV at most.", "Energies are electronic ones, extrapolated to no smearing, with no zero-point, thermal or entropy terms and no spin–orbit coupling. They hold for this slab and coverage, and the slab's size wasn't varied for this case."], "doubts": ["Some of these results are doubtful; see the notes after them."], "reacting_bonds": {"site_and_mechanism": "the molecule's H atom bonds to the surface group's C atom, and the rest of the molecule stays on the surface", "bonds_to_form": ["H134–C126"], "bonds_to_break": ["O133–H134", "Al6–C126"], "pairs_that_the_search_drew_together": ["O133–Al1"]}, "outcome": "Three saddles were found on the path. The path's largest rise is from intermediate 3 to the products apart.", "values": [{"quantity": "barrier", "definition": "The energy of saddle 1 less that of the adsorbed complex. It's the path's largest rise from a minimum to a later saddle. The path itself starts 0.46 eV above the latter, and no barrier between those two was calculated.", "eV": {"r²SCAN+rVV10": 0.81, "HSE06-D3(BJ)": 0.87, "rev-vdW-DF2": 0.76, "RPBE": 0.62}, "agreement": "The slab's 3 methods with dispersion span 0.11 eV, or 14% of r²SCAN+rVV10's value.", "zero_point_term_to_add_eV": {"r²SCAN+rVV10": -0.08}}, {"quantity": "saddle's energy from the gas", "definition": "The energy of saddle 1 less that of the reactants apart. It's negative where the saddle lies below the gas's level.", "eV": {"r²SCAN+rVV10": -1.38, "HSE06-D3(BJ)": -1.2, "rev-vdW-DF2": -1.21, "RPBE": -0.82}, "agreement": "The slab's 3 methods with dispersion agree on the sign, and span 0.18 eV, or 13% of r²SCAN+rVV10's value. RPBE, without dispersion, has the same sign as r²SCAN+rVV10.", "zero_point_term_to_add_eV": {"r²SCAN+rVV10": 0.03}}, {"quantity": "reverse barrier", "definition": "The energy of saddle 1 less that of intermediate 3. It's the largest such rise on the way back from the path's end.", "eV": {"r²SCAN+rVV10": 0.96, "HSE06-D3(BJ)": 0.96, "rev-vdW-DF2": 0.96, "RPBE": 1.02}, "agreement": "The slab's 3 methods with dispersion span 0.00 eV, or 0% of r²SCAN+rVV10's value.", "zero_point_term_to_add_eV": {"r²SCAN+rVV10": -0.11}}, {"quantity": "largest rise", "definition": "Each method's own largest rise from one state to a later one, between the reactants and the products, among the states that it calculated. In r²SCAN+rVV10 it's from intermediate 3 to the products apart.", "eV": null, "withheld_because": ["The path runs on past its product, whose OH bridges two Al atoms, to a higher form with that bridge opened."]}, {"quantity": "adsorption energy", "definition": "The energy of the adsorbed complex less that of the reactants apart. It's negative where the gas binds, before it reacts. Only places near the reacting sites were searched.", "eV": {"r²SCAN+rVV10": -2.18, "HSE06-D3(BJ)": -2.07, "rev-vdW-DF2": -1.97, "RPBE": -1.45}, "agreement": "The slab's 3 methods with dispersion agree on the sign, and span 0.21 eV, or 10% of r²SCAN+rVV10's value. RPBE, without dispersion, has the same sign as r²SCAN+rVV10.", "zero_point_term_to_add_eV": {"r²SCAN+rVV10": 0.1}}, {"quantity": "reaction energy", "definition": "The energy of the products apart less that of the reactants apart. It's negative where the step releases energy. The surface after was relaxed from this path's end, and may not be in its lowest form.", "eV": {"r²SCAN+rVV10": -1.15, "HSE06-D3(BJ)": -0.95, "rev-vdW-DF2": -1.09, "RPBE": -1.5}, "agreement": "The slab's 3 methods with dispersion agree on the sign, and span 0.20 eV, or 17% of r²SCAN+rVV10's value. RPBE, without dispersion, has the same sign as r²SCAN+rVV10.", "zero_point_term_to_add_eV": {"r²SCAN+rVV10": 0.07}}, {"quantity": "reaction energy to the lowest product found", "definition": "The same equation's energy, to the lowest product of a separate search over sites and conformers, which a learned potential proposed and DFT relaxed. The only path that was found to it lay higher. This case's series take this value. Its route or site, before it relaxed: the product of the first search's path. In it Al6 is bonded to N20, N17, O133 and N16; O133 is bonded to H135, Al6 and Al10.", "eV": {"r²SCAN+rVV10": -1.63, "HSE06-D3(BJ)": -1.41, "rev-vdW-DF2": -1.56, "RPBE": -1.88}, "agreement": "The slab's 3 methods with dispersion agree on the sign, and span 0.22 eV, or 13% of r²SCAN+rVV10's value. RPBE, without dispersion, has the same sign as r²SCAN+rVV10."}, {"quantity": "reaction energy before anything leaves", "definition": "The energy of the path's end less that of the reactants apart.", "eV": null, "withheld_because": ["The path runs on past its product, whose OH bridges two Al atoms, to a higher form with that bridge opened."]}, {"quantity": "desorption energy of what leaves", "definition": "The energy of the products apart less that of the path's end. It includes the surface's relaxation afterwards, and no barrier to it was searched for.", "eV": null, "withheld_because": ["The path runs on past its product, whose OH bridges two Al atoms, to a higher form with that bridge opened."]}], "rate_constants": {"about": "log₁₀ of rates in s⁻¹ over one saddle at one site, by harmonic transition-state theory. Each takes its method's energies, and r²SCAN+rVV10's quantum vibrations of the atoms that the zero-point terms cover, with those under 50 cm⁻¹ raised to that. The spread is that of the methods with dispersion. It isn't the whole error, since tunnelling, other paths, anharmonic motion and the other atoms' entropy are left out. None is given where a barrier is too low for the theory, or from a molecule that the method binds by under 3kT. They haven't been checked against measurements, and aren't rates of growth or etching.", "tables": [{"of": "From the adsorbed complex over saddle 1. The molecule can desorb instead, so this doesn't rank gases by how readily they react. The products lie above this saddle, so the whole step can be far slower.", "rates": [{"celsius": 1100, "log10_per_second": {"r²SCAN+rVV10": 10.7, "HSE06-D3(BJ)": 10.4, "rev-vdW-DF2": 10.8, "RPBE": 11.3}, "spread_in_decades": 0.4}, {"celsius": 1350, "log10_per_second": {"r²SCAN+rVV10": 11.1, "HSE06-D3(BJ)": 10.9, "rev-vdW-DF2": 11.2, "RPBE": 11.7}, "spread_in_decades": 0.3}, {"celsius": 1600, "log10_per_second": {"r²SCAN+rVV10": 11.4, "HSE06-D3(BJ)": 11.2, "rev-vdW-DF2": 11.5, "RPBE": 11.9}, "spread_in_decades": 0.3}]}, {"of": "Backwards from intermediate 3 over saddle 1. The molecule can desorb instead, so this doesn't rank gases by how readily they react.", "rates": [{"celsius": 1100, "log10_per_second": {"r²SCAN+rVV10": 9.0, "HSE06-D3(BJ)": 9.1, "rev-vdW-DF2": 9.0, "RPBE": null}, "spread_in_decades": 0.1}, {"celsius": 1350, "log10_per_second": {"r²SCAN+rVV10": 9.6, "HSE06-D3(BJ)": 9.6, "rev-vdW-DF2": 9.5, "RPBE": null}, "spread_in_decades": 0.1}, {"celsius": 1600, "log10_per_second": {"r²SCAN+rVV10": 9.9, "HSE06-D3(BJ)": 9.9, "rev-vdW-DF2": 9.9, "RPBE": null}, "spread_in_decades": 0.0}]}]}, "notes": ["Where two minima follow each other on the path, the saddle between them wasn't located. They can differ in conformation or in bonding.", "HSE06-D3(BJ)'s exact exchange is on VASP's coarser grid (PRECFOCK = Fast). "], "states": {"about": "All of these are r²SCAN+rVV10's, unless a key names another method. An atom's number is its place in the cell, and a bonded neighbour is any atom within about 1.3 times the sum of the covalent radii, which at a saddle can be a mere contact. Energies count from the surface before the step, with any arriving gas far away. An imaginary wavenumber is from DFT's curvature along a direction that the optimiser's model gave, so its size is roughly a lower limit. Stiff vibrations are the harmonic ones above 1300 cm⁻¹, of the atoms around the reacting bonds alone. A slab's gap and edges are those of the whole thin slab at its k-points, surface states and underside included, so they aren't the material's own. Those points omit Γ, so they can overstate even the slab's gap, and serve only to compare states. Where a molecule has no bound empty level, its LUMO is a state of its box. The dipole is the whole cell's, and is positive where its positive end is on top. Bader's charges are from VASP's smooth valence density, in basins that critic2 found, and in tests lay up to 0.23 e from those of our DFT code (about 6% of Si's, and 10% of H's). ", "in_order": [{"state": "the surface before the step", "is": "a minimum", "lengths_Å": {"Al6–C126": 2.0}, "bonded_neighbours_Å": {"Al1": "N16 1.85, N23 1.86, N13 1.86, C127 2.43", "Al6": "N17 1.92, N16 1.92, N20 1.95, C126 2.00", "C126": "H132 1.09, H131 1.10, C127 1.54, Al6 2.00"}, "bader_charges_e": {"Al1": 2.39, "Al6": 2.36, "C126": -0.69}, "gap_eV": {"r²SCAN+rVV10": 3.95, "HSE06-D3(BJ)": 4.79}, "band_edges_from_the_vacuum_eV": {"r²SCAN+rVV10": {"highest_filled": -7.32, "lowest_empty": -3.37}, "HSE06-D3(BJ)": {"highest_filled": -7.87, "lowest_empty": -3.08}}, "dipole_e_Å": 0.05}, {"state": "the arriving gas", "is": "a molecule of H₂O", "lengths_Å": {"O133–H134": 0.96}, "stiff_vibrations_per_cm": [1631, 3777, 3881], "bonded_neighbours_Å": {"O133": "H135 0.96, H134 0.96", "H134": "O133 0.96"}, "bader_charges_e": {"O133": -1.24, "H134": 0.61}, "homo_lumo_gap_eV": {"r²SCAN+rVV10": 7.2, "HSE06-D3(BJ)": 7.96}}, {"state": "the adsorbed complex", "is": "a minimum off the path, the lowest that was found with the gas whole, which may lie at another site", "energy_eV": -2.18, "lengths_Å": {"O133–H134": 1.0, "O133–Al10": 1.88, "H134–Al10": 2.41}, "bonded_neighbours_Å": {"Al10": "N22 1.86, N20 1.87, N24 1.87, O133 1.88", "O133": "H135 0.98, H134 1.00, Al10 1.88", "H134": "O133 1.00"}, "bader_charges_e": {"Al10": 2.42, "O133": -1.4, "H134": 0.67, "sum over the atoms from the gas": -0.04}, "gap_eV": {"r²SCAN+rVV10": 4.11, "HSE06-D3(BJ)": 4.96}, "dipole_e_Å": 0.38, "other_bonds_since_the_reactants": "Al10–O133 formed"}, {"state": "the path's start", "is": "a minimum", "energy_eV": -1.73, "lengths_Å": {"H134–C126": 2.84, "O133–H134": 0.98, "Al6–C126": 1.98, "O133–Al1": 1.86}, "other_bonds_since_the_reactants": "Al1–C127 parted"}, {"state": "saddle 1", "is": "a saddle", "energy_eV": -1.38, "lengths_Å": {"H134–C126": 1.5, "O133–H134": 1.19, "Al6–C126": 2.05, "O133–Al1": 1.8}, "angles_deg": {"O133–H134–C126": 170, "Al6–C126–H134": 74}, "imaginary_wavenumber_per_cm": 886, "bonded_neighbours_Å": {"Al1": "O133 1.80, N23 1.88, N13 1.88, N16 1.88", "Al6": "N16 1.89, N17 1.89, N20 1.92, C126 2.05", "C126": "H131 1.10, H132 1.11, C127 1.55, Al6 2.05", "O133": "H135 0.97, H134 1.19, Al1 1.80", "H134": "O133 1.19"}, "bader_charges_e": {"Al1": 2.42, "Al6": 2.39, "C126": -0.71, "O133": -1.39, "H134": 0.51}, "gap_eV": {"r²SCAN+rVV10": 4.15, "HSE06-D3(BJ)": 4.98}, "dipole_e_Å": 0.19, "other_bonds_since_the_reactants": "Al1–C127 parted"}, {"state": "intermediate 1", "is": "a minimum", "energy_eV": -1.94, "lengths_Å": {"H134–C126": 1.12, "O133–H134": 2.03, "Al6–C126": 2.3, "O133–Al1": 1.72}, "other_bonds_since_the_reactants": "Al6–H134 formed, and Al1–C127 parted"}, {"state": "intermediate 2", "is": "a minimum", "energy_eV": -1.94, "lengths_Å": {"H134–C126": 1.11, "O133–H134": 2.48, "Al6–C126": 2.3, "O133–Al1": 1.71}, "other_bonds_since_the_reactants": "Al1–C127 parted"}, {"state": "saddle 2", "is": "a saddle", "energy_eV": -1.79, "lengths_Å": {"H134–C126": 1.11, "O133–H134": 2.71, "Al6–C126": 2.45, "O133–Al1": 1.76}, "angles_deg": {"O133–H134–C126": 90, "Al6–C126–H134": 59}, "bonded_neighbours_Å": {"Al1": "O133 1.76, N13 1.89, N16 1.90, N23 1.91", "Al6": "N16 1.85, N17 1.87, N20 1.93, C126 2.45", "C126": "H132 1.09, H134 1.11, H131 1.11, C127 1.52, Al6 2.45", "O133": "H135 0.96, Al1 1.76", "H134": "C126 1.11"}, "bader_charges_e": {"Al1": 2.42, "Al6": 2.41, "C126": -0.13, "O133": -1.48, "H134": -0.03}, "gap_eV": {"r²SCAN+rVV10": 4.18, "HSE06-D3(BJ)": 5.0}, "dipole_e_Å": 0.25, "other_bonds_since_the_reactants": "Al1–C127 parted"}, {"state": "intermediate 3", "is": "a minimum", "energy_eV": -2.33, "lengths_Å": {"H134–C126": 1.11, "O133–H134": 4.5, "Al6–C126": 3.96, "O133–Al1": 1.93}, "bonded_neighbours_Å": {"Al1": "N16 1.87, N13 1.88, N23 1.92, O133 1.93", "Al6": "N16 1.86, N17 1.87, N20 1.94, O133 1.91", "C126": "H131 1.09, H132 1.11, H134 1.11, C127 1.53, Al10 2.42", "O133": "H135 0.97, Al6 1.91, Al1 1.93", "H134": "C126 1.11"}, "bader_charges_e": {"Al1": 2.42, "Al6": 2.42, "C126": -0.11, "O133": -1.51, "H134": -0.07}, "gap_eV": {"r²SCAN+rVV10": 4.38, "HSE06-D3(BJ)": 5.2}, "dipole_e_Å": 0.36, "other_bonds_since_the_reactants": "Al6–O133 and Al10–C126 formed, and Al1–C127 parted"}, {"state": "intermediate 4", "is": "a minimum", "energy_eV": -2.33, "lengths_Å": {"H134–C126": 1.09, "O133–H134": 3.64, "Al6–C126": 3.95, "O133–Al1": 1.93}, "other_bonds_since_the_reactants": "Al6–O133 and Al10–C126 formed, and Al1–C127 parted"}, {"state": "saddle 3", "is": "a saddle", "energy_eV": -1.92, "lengths_Å": {"H134–C126": 1.09, "O133–H134": 4.58, "Al6–C126": 4.02, "O133–Al1": 1.72}, "angles_deg": {"O133–H134–C126": 147, "Al6–C126–H134": 50}, "bonded_neighbours_Å": {"Al1": "O133 1.72, N13 1.90, N23 1.91, N16 1.92", "Al6": "N16 1.81, N17 1.83, N20 1.85", "C126": "H134 1.09, H131 1.11, H132 1.11, C127 1.53, Al10 2.34", "O133": "H135 0.96, Al1 1.72", "H134": "C126 1.09"}, "bader_charges_e": {"Al1": 2.42, "Al6": 2.37, "C126": -0.18, "O133": -1.47, "H134": 0.06}, "gap_eV": {"r²SCAN+rVV10": 4.14, "HSE06-D3(BJ)": 5.0}, "dipole_e_Å": 0.23, "other_bonds_since_the_reactants": "Al10–C126 formed, and Al1–C127 parted"}, {"state": "the path's end", "is": "a minimum", "energy_eV": -1.93, "lengths_Å": {"H134–C126": 1.09, "O133–H134": 4.79, "Al6–C126": 4.03, "O133–Al1": 1.71}, "bonded_neighbours_Å": {"Al1": "O133 1.71, N13 1.90, N23 1.91, N16 1.92", "Al6": "N16 1.81, N17 1.82, N20 1.84", "C126": "H134 1.09, H131 1.11, H132 1.11, C127 1.53, Al10 2.34", "O133": "H135 0.96, Al1 1.71", "H134": "C126 1.09"}, "bader_charges_e": {"Al1": 2.42, "Al6": 2.37, "C126": -0.17, "O133": -1.46, "H134": 0.05}, "gap_eV": {"r²SCAN+rVV10": 4.12, "HSE06-D3(BJ)": 4.99}, "dipole_e_Å": 0.21, "other_bonds_since_the_reactants": "Al10–C126 formed, and Al1–C127 parted"}, {"state": "the surface after the step", "is": "a minimum", "lengths_Å": {"O133–Al1": 1.71}, "stiff_vibrations_per_cm": [3861], "bonded_neighbours_Å": {"Al1": "O133 1.71, N13 1.90, N23 1.91, N16 1.93", "Al6": "N16 1.81, N17 1.82, N20 1.85", "O133": "H135 0.96, Al1 1.71"}, "bader_charges_e": {"Al1": 2.42, "Al6": 2.37, "O133": -1.47}, "gap_eV": {"r²SCAN+rVV10": 3.89, "HSE06-D3(BJ)": 4.74}, "band_edges_from_the_vacuum_eV": {"r²SCAN+rVV10": {"highest_filled": -7.77, "lowest_empty": -3.87}, "HSE06-D3(BJ)": {"highest_filled": -8.32, "lowest_empty": -3.57}}, "dipole_e_Å": -0.21}, {"state": "the leaving gas", "is": "a molecule of C₂H₆", "lengths_Å": {"H134–C126": 1.09}, "bonded_neighbours_Å": {"C126": "H132 1.09, H134 1.09, H131 1.09, C127 1.52", "H134": "C126 1.09"}, "bader_charges_e": {"C126": 0.1, "H134": -0.06}, "homo_lumo_gap_eV": {"r²SCAN+rVV10": 8.33, "HSE06-D3(BJ)": 8.75}}]}, "structures": {"about": "Positions in Å of the reacting groups and the atoms that hold them, with the vacuum along +z. The slab is periodic in its plane, so two bonded atoms may be printed a cell apart. The minima and saddles are r²SCAN+rVV10's.", "the path's start": "Al1 3.57 -0.01 15.99; Al6 3.57 3.10 16.21; Al10 3.59 6.20 15.73; N13 1.79 0.01 15.43; N16 4.47 1.55 15.51; N17 1.80 3.11 15.48; N20 4.50 4.64 15.48; N23 4.48 -1.55 15.47; C126 3.65 3.44 18.16; C127 3.42 2.47 19.32; H128 3.44 2.98 20.29; H129 2.44 1.97 19.26; H130 4.24 1.74 19.38; H131 4.64 3.90 18.31; H132 2.94 4.28 18.28; O133 3.35 -0.14 17.84; H134 3.44 0.63 18.44; H135 2.51 -0.63 18.06", "saddle 1": "Al1 3.57 0.02 16.02; Al6 3.57 3.05 16.14; Al10 3.58 6.21 15.72; N13 1.78 0.00 15.44; N16 4.50 1.56 15.44; N17 1.80 3.10 15.48; N20 4.48 4.63 15.51; N23 4.47 -1.53 15.49; C126 3.63 3.13 18.19; C127 3.18 2.67 19.59; H128 3.21 3.51 20.29; H129 2.16 2.28 19.57; H130 3.85 1.90 19.97; H131 4.65 3.52 18.27; H132 2.96 4.01 17.99; O133 3.50 0.49 17.76; H134 3.54 1.67 17.84; H135 2.80 0.14 18.33", "saddle 2": "Al1 3.54 0.09 16.06; Al6 3.58 2.99 16.10; Al10 3.57 6.20 15.72; N13 1.76 0.00 15.44; N16 4.54 1.57 15.39; N17 1.81 3.09 15.50; N20 4.47 4.61 15.52; N23 4.45 -1.50 15.53; C126 3.68 3.73 18.43; C127 3.51 3.25 19.86; H128 4.40 3.50 20.44; H129 2.64 3.73 20.32; H130 3.37 2.17 19.89; H131 4.55 3.20 18.00; H132 3.91 4.80 18.39; O133 3.32 0.97 17.57; H134 2.71 3.58 17.92; H135 2.62 0.75 18.19", "saddle 3": "Al1 3.56 0.05 16.11; Al6 3.59 3.05 15.79; Al10 3.57 6.23 15.98; N13 1.77 0.00 15.45; N16 4.53 1.55 15.40; N17 1.79 3.09 15.48; N20 4.46 4.65 15.51; N23 4.46 -1.52 15.51; C126 3.59 6.18 18.31; C127 3.81 6.83 19.68; H128 4.30 7.80 19.55; H129 2.85 6.98 20.17; H130 4.44 6.19 20.30; H131 4.59 6.07 17.86; H132 2.88 6.86 17.80; O133 3.47 0.69 17.71; H134 3.11 5.20 18.40; H135 2.89 0.36 18.40", "the path's end": "Al1 3.57 0.02 16.12; Al6 3.59 3.07 15.75; Al10 3.57 6.23 15.98; N13 1.78 0.00 15.46; N16 4.52 1.54 15.43; N17 1.79 3.09 15.47; N20 4.47 4.66 15.49; N23 4.47 -1.54 15.49; C126 3.59 6.17 18.32; C127 3.87 6.85 19.66; H128 4.33 7.82 19.50; H129 2.93 6.98 20.20; H130 4.54 6.23 20.26; H131 4.58 6.08 17.82; H132 2.84 6.82 17.82; O133 3.59 0.46 17.77; H134 3.15 5.18 18.44; H135 3.13 0.00 18.48"}, "notes_on_the_results": {"doubts": ["As the surface before the step was relaxed, Al1–C127 formed, so it may differ from its description.", "The path's start lies 0.46 eV above the adsorbed complex. No path up to it was converged, so a higher saddle may lie there. Or a much easier way may start from that complex.", "In the adsorbed complex, from which the barrier counts, the gas is bonded to Al10 and not to the reacting site. It binds there by 2.18 eV in r²SCAN+rVV10, so much of that value may be its release, and not the reaction's own barrier."]}, "run_times": ["relaxations with the learned potential PET-MAD and D3(BJ) (132 atoms): 43 s on 8 vCPUs (Intel Xeon).", "search for the step's paths with the learned potential PET-MAD and D3(BJ), 2 runs (135 atoms): 2,871 to 3,768 s each on 16 vCPUs (AMD EPYC).", "r²SCAN+rVV10 relaxation in VASP, with the learned potential PET-MAD choosing the steps, 11 runs (127 to 135 atoms): 537 to 1,288 s each on 32 vCPUs (AMD EPYC, Intel Xeon).", "r²SCAN+rVV10 single point in VASP, after a rough start in RPBE, 24 runs (127 to 135 atoms): 301 to 605 s each on 32 vCPUs (AMD EPYC, Intel Xeon).", "r²SCAN+rVV10 relaxation of a molecule in VASP, with the learned potential PET-MAD choosing the steps, 3 runs (3 to 8 atoms): 68 to 133 s each on 8 vCPUs (AMD EPYC, Intel Xeon).", "r²SCAN+rVV10 single point of a molecule in VASP, after a rough start in RPBE, 3 runs (3 to 8 atoms): 84 to 155 s each on 8 vCPUs (AMD EPYC).", "r²SCAN+rVV10 search for saddles and their ends in VASP, with the learned potential PET-MAD choosing the steps, 2 runs (135 atoms): 7,625 to 36,708 s each on 32 vCPUs (AMD EPYC).", "rev-vdW-DF2 single point of a molecule in VASP, after a rough start in RPBE, 3 runs (3 to 8 atoms): 29 to 42 s each on 8 vCPUs (AMD EPYC, Intel Xeon).", "RPBE single point of a molecule in VASP, after a rough start in RPBE, 3 runs (3 to 8 atoms): 17 to 24 s each on 8 vCPUs (AMD EPYC, Intel Xeon).", "HSE06-D3(BJ) single point of a molecule in VASP, after a rough start in RPBE, 3 runs (3 to 8 atoms): 26 to 37 s each on 8 vCPUs (AMD EPYC).", "rev-vdW-DF2 single point in VASP, after a rough start in RPBE, 13 runs (127 to 135 atoms): 301 to 522 s each on 16 vCPUs (AMD EPYC, Intel Xeon).", "RPBE single point in VASP, after a rough start in RPBE, 13 runs (127 to 135 atoms): 281 to 398 s each on 16 vCPUs (AMD EPYC, Intel Xeon).", "HSE06-D3(BJ) single point in VASP, after a rough start in RPBE, 13 runs (127 to 135 atoms): 1,341 to 3,162 s each on 32 vCPUs (AMD EPYC, Intel Xeon).", "r²SCAN+rVV10 force constants by finite differences in VASP, 13 runs (127 to 135 atoms): 4,190 to 15,275 s each on 32 vCPUs (AMD EPYC, Intel Xeon).", "r²SCAN+rVV10 force constants by finite differences in VASP, 3 runs (3 to 8 atoms): 594 to 944 s each on 8 vCPUs (AMD EPYC, Intel Xeon).", "search for the lowest product with the learned potential PET-MAD and D3(BJ) (135 atoms): 270 s on 16 vCPUs (AMD EPYC)."]}